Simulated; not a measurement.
{"formula": "CaNb2O6", "space_group": "Pbcn", "property": "relaxed structure and ground state", "method": {"name": "PBE", "program": "dft", "in_general": "The crystal is relaxed with density functional theory in a plane-wave PAW code, using PBE, a GGA functional, with spin. DFT starts from a learned potential's guess (PET-MAD or PET-OMat) where that lies near the starting structure, and from the starting structure too where the guess goes far. A few collinear magnetic orders are tried wherever a moment survives, and the relaxation keeps the starting symmetry unless such an order lowers it. All this is at 0 K, for perfectly ordered crystals, without zero-point energy, spin–orbit coupling, a Hubbard U or long-range dispersion forces."}, "values": {"volume_Å3_per_atom": 13.01, "density_g_per_cm3": 4.57, "formation_energy_eV_per_atom": -2.87, "band_gap_eV": 3.78, "least_direct_gap_eV": 3.84, "magnetic_order": "none"}, "structure": {"cell": {"a": 15.088, "b": 5.92, "c": 5.242}, "sites": [["Ca", "4c", 0, 0.2136, 0.25], ["Nb", "8d", 0.1655, 0.3162, 0.7108], ["O", "8d", 0.0876, 0.1079, 0.6029], ["O", "8d", 0.1022, 0.4253, 1.0076], ["O", "8d", 0.244, 0.357, 0.3872]], "relaxed_in": "PBE", "starting_structure": "a measured one from the Crystallography Open Database", "before_relaxation": {"space_group": "Pbcn", "cell": {"a": 14.926, "b": 5.752, "c": 5.204}, "sites": [["Ca", "4c", 0, 0.2244, 0.25], ["Nb", "8d", 0.1653, 0.3166, 0.7013], ["O", "8d", 0.0893, 0.0997, 0.596], ["O", "8d", 0.1003, 0.428, 0.9944], ["O", "8d", 0.2424, 0.3649, 0.3734]]}}, "measured": ["Measured at an unlisted temperature: a = 14.926 Å, b = 5.752 Å and c = 5.204 Å (Cummings and Simonsen, American Mineralogist 55, 90, 1970; COD 9000191). The relaxed volume is 4.8% larger. In the measured cell, the relaxed fractional coordinates put every atom within 0.09 Å of its measured place."], "notes_on_the_results": {"notes": ["Relaxed CaNb₂O₆: space group Pbcn, 36 atoms in the primitive cell, 13.01 Å³ per atom, 4.57 g/cm³", "Neighbours: Ca has 8 O (4 at 2.36, 2 at 2.44 and 2 at 2.96 Å). Nb has 6 O (5 at 1.80 to 2.09 and 1 at 2.45 Å) [NbO₆ octahedron, uneven bonds, angles 71 to 104°]. O1 has 1 Nb at 1.80 Å and 2 Ca at 2.36 and 2.44 Å. O2 has 2 Nb at 1.94 and 2.09 Å (115° apart) and 2 Ca at 2.36 and 2.96 Å. O3 has 3 Nb (1 at 1.94, 1 at 2.08 and 1 at 2.45 Å, the nearest two 137° apart). The shortest Nb–Nb distance is 3.41 Å, Ca–Nb 3.53 Å and Ca–Ca 3.64 Å.", "Formation energy: −2.870 eV per atom, from fcc Ca (space group Fm-3m), bcc Nb (space group Im-3m) and O₂ molecules.", "Magnetism: no moments survive from a start with parallel spins.", "Band gap (PBE): 3.78 eV, indirect, from a point near k = (0, 0, 0.33) to Γ. The least direct gap is 3.84 eV, at Γ. Here k is in the reciprocal axes of the conventional cell."]}, "run_times": {"this_calculation": ["PBE single point, 2 runs (36 atoms): 12 s (80 k-points) and 25 s (24 k-points, spin-polarised) on 4 vCPUs (AMD EPYC).", "PBE relaxation (36 atoms, 24 k-points, 10 steps): 50 s on 16 vCPUs (Intel Xeon).", "PBE single point with band energies (36 atoms, 24 k-points, bands at 48 k-points): 12 s on 16 vCPUs (AMD EPYC).", "PBE single point with band energies (36 atoms, 24 k-points, bands at 11 k-points): 16 s on 4 vCPUs (AMD EPYC).", "Together these used 20 vCPU-minutes."]}}